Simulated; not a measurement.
{"formula": "Ge4SeS3", "space_group": "P-1", "property": "core-level shift in X-ray photoemission", "of": {"line": "Se 3d", "reference": "2H-NbSe₂, in space group 194"}, "method": {"name": "r²SCAN without spin–orbit coupling, with a core electron taken out of one atom in a supercell of 64 atoms, and the valence electrons relaxed (ΔSCF). Our own script subtracts the reference crystal's result", "program": "VASP 6.6.1, with our DFT code and pydefect 0.10.1 for a charged supercell's images", "known_error": "In our tests on 31 lines of mostly covalent crystals with a gap and no oxygen or halogen, it missed the measured shifts by 0.3 eV on average, usually too high, and by about 0.9 in diamond, AlN and ZnS, while in ionic oxides most shifts were about 1 eV too high."}, "notes": ["The hole leaves the supercell charged. The screening part includes a correction of +0.17 eV for its periodic images, with the electrons' permittivity of 10.9 to 11.7 that our DFT code gives in r²SCAN.", "Counted from the valence band's top, as the known error's measurements of such crystals are too, a shift tells as much of that top as of the atom's charge. Counted from the Fermi level, as most spectra are, the line would lie higher by up to that top's real distance from the conduction band. The top is r²SCAN's, whose error differs between kinds of state, so a small shift between two crystals with unlike tops may be the functional's.", "A positive shift is a higher binding energy than the reference's. The initial-state part is from the level's depth in the ground state, and the screening part is positive where the hole is screened less well than in the reference. Satellites, vibrations and surfaces are left out.", "The level's depth is from the crystal's own cell, and the screening part from two runs of the supercell with the same settings, with the hole and without. There the hole's atom is a species of its own, and the others may have softer PAW files.", "The reference was calculated at its measured structure.", "The remaining notes are on the crystal's structure and ground state.", "The gap in r²SCAN+rVV10 is typically 20 to 30% too narrow, by our tests."], "values": {"binding_energy_from_the_valence_band_top_eV": 53.75, "binding_energy_shift_eV": 0.65, "initial_state_part_eV": 0.38, "screening_part_eV": 0.27, "counted_from": "the valence band's top", "reference_counted_from": "the Fermi level"}, "structure": {"cell": {"a": 5.772, "b": 5.772, "c": 11.264, "alpha": 101.97, "beta": 101.65, "gamma": 101.43}, "sites": [["Ge", "2i", 0.114, 0.2517, 0.117], ["Ge", "2i", 0.2436, 0.624, 0.6295], ["Ge", "2i", 0.2426, 0.8628, 0.3712], ["Ge", "2i", 0.3783, 0.2492, 0.8776], ["Se", "2i", 0.2989, 0.2984, 0.3498], ["S", "2i", 0.194, 0.2135, 0.6569], ["S", "2i", 0.2077, 0.6945, 0.1495], ["S", "2i", 0.2967, 0.8087, 0.8512]], "relaxed_in": "r²SCAN+rVV10", "starting_structure": "an ordered model of a disordered alloy, made by putting other elements into a structure from the Materials Project or the Crystallography Open Database and relaxing it with the learned potential PET-OMat"}, "ground_state": {"method": "r²SCAN+rVV10", "program": "our DFT code", "energy_above_hull_meV_per_atom": 27, "magnetic_order": "none"}, "run_times": {"this_property": ["Our DFT code, r²SCAN DFPT permittivity and Born charges with their ground state (16 atoms, 64 k-points, 120-point k-mesh for the density and further k-points of its own for the field's response): 2.3 min on 16 vCPUs (AMD EPYC).", "pydefect, image-charge correction: 3 s on 4 vCPUs (AMD EPYC).", "Its runs, timed or not, include those on its reference."]}}